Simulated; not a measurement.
{"formula": "CaOs2O6", "space_group": "P-31m", "property": "relaxed structure and formation energy", "method": {"name": "r²SCAN", "program": "dft", "known_error": "On oxides and halides in our tests, it missed measured formation enthalpies by 0.07 eV per atom and volumes by 1% on average. Its competing phases and elements may have used any of our builds. Put on one zero, their energies agreed within 0.13 meV per atom in nine of ten, but about one magnetic run in fifty ended in another state."}, "notes": ["A learned potential took the relaxation's first steps, and DFT finished it. No distortion of lower symmetry was looked for, except any that an order of spins or orbitals brings, so the crystal may be unstable against one.", "The values with spin–orbit coupling rest on a further run, with no atom moved and the spins started along c. All the others leave it out.", "The hull is built from a list of measured and predicted phases of these elements, in the same method. Most of those were relaxed by a learned potential and then loosely by DFT, which in a few left the potential's cell as it was.", "In our tests the cohesive energies of 22 transition metals missed by 0.4 eV per atom on average, and a compound carries its elements' errors in proportion.", "The formation energy is relative to fcc Ca, hcp Os and O₂ molecules.", "Our list of phases has no other structure of this formula, so none was compared.", "Its gap is called direct or indirect in the zone of the magnetic cell, which is twice as large as the crystal's primitive cell and folds its bands.", "With spin–orbit coupling a gap in r²SCAN is usually too narrow, so it needn't be nearer the real one than the gap without.", "The magnetic orders were compared without spin–orbit coupling, which is strong on Os, and can change which is lowest.", "r²SCAN can choose the wrong magnetic order, or give one to a crystal that really has none."], "caution": "Some of these results are doubtful; see the notes after them.", "structure": {"cell": {"a": 5.237, "c": 4.88}, "sites": [["Ca", "1a", 0, 0, 0], ["Os", "2d", "1/3", "2/3", 0.5], ["O", "6k", 0.3692, 0, 0.2872]], "relaxed_in": "r²SCAN", "before_relaxation": {"source": "a calculated one from the Open Quantum Materials Database", "space_group": "P-31m", "cell": {"a": 5.279, "c": 4.759}, "sites": [["Ca", "1a", 0, 0, 0], ["Os", "2d", "1/3", "2/3", 0.5], ["O", "6k", 0.3725, 0, 0.2826]]}}, "values": {"formation_energy_eV_per_atom": -1.659, "energy_above_hull_meV_per_atom": 6, "cohesive_energy_eV_per_atom": 5.59, "band_gap_eV": 1.2, "gap_is_direct": false, "least_direct_gap_eV": 1.28, "density_g_per_cm3": 7.4, "volume_Å3_per_atom": 12.88, "magnetic_order": "antiferromagnetic", "kind_of_order_is_decided_in_this_method": true, "net_moment_μB_per_formula_unit": 0.0, "formation_energy_with_spin_orbit_eV_per_atom": -1.666, "band_gap_with_spin_orbit_eV": 1.03, "dimensions_of_bonding": 3, "is_polar": false, "nearest_neighbours_Å": {"Os–O": 1.96, "Ca–O": 2.39}, "neighbours": {"Ca": "6 O at 2.39 Å [CaO₆ octahedron]", "Os": "6 O at 1.96 Å [OsO₆ octahedron, angles 79 to 94°]", "O": "2 Os at 1.96 Å (101° apart) and 1 Ca at 2.39 Å"}, "shortest_distances_of_other_pairs_Å": {"Os–Os": 3.02, "Ca–Os": 3.89}, "lowest_mixture_of_other_formulas": [{"formula": "CaOs3O9", "space_group": "P2_1/m", "share_of_atoms": 0.481, "formation_energy_eV_per_atom": -1.506, "structure_is_from": "Alexandria"}, {"formula": "Ca2Os2O7", "space_group": "Ima2", "share_of_atoms": 0.407, "formation_energy_eV_per_atom": -2.02, "structure_is_from": "the Materials Project"}, {"formula": "OsO2", "space_group": "P4_2/mnm", "share_of_atoms": 0.111, "formation_energy_eV_per_atom": -1.048, "structure_is_from": "the Materials Project"}], "energy_above_that_mixture_meV_per_atom": 6}, "notes_on_the_results": {"notes": ["Through its 6 O, Ca shares corners with 12 Os. Through its 6 O, Os shares edges with 3 Os, and corners with 6 Ca.", "The relaxed crystal is itself among the listed phases, one from OQMD.", "Without a U, the gap in r²SCAN of a compound with moments on an open d shell can be several times too narrow."]}, "run_times": {"relaxation_and_ground_state": ["The learned potential PET-MAD, first guess at the structure, which DFT may not use (9 atoms): 15 s on 4 vCPUs (AMD EPYC).", "r²SCAN single point, 11 runs: from 7 s (9 atoms, 5×5×5 k-mesh, light settings) to 17 s (9 atoms, 8×8×8 k-mesh, spin-polarised) on 4 vCPUs, summing to 1.7 min.", "r²SCAN single point, 5 runs (18 atoms, spin-polarised): from 6 s (96 k-points, light settings) to 9 s (196 k-points) on 16 vCPUs (AMD EPYC), summing to 37 s.", "r²SCAN relaxation, 4 runs (spin-polarised): from 5 s (9 atoms, 6×6×6 k-mesh, 2 steps) to 12 s (9 atoms, 392 k-points, 9 steps) on 16 vCPUs (AMD EPYC), summing to 32 s.", "r²SCAN relaxation (9 atoms, 6×6×6 k-mesh, 7 steps): 14 s on 4 vCPUs (AMD EPYC).", "r²SCAN single point with band energies, 3 runs (18 atoms, 196 k-points, spin-polarised): from 7 s (bands at 15 k-points) to 20 s (bands at 21 k-points) on 16 vCPUs, summing to 42 s.", "r²SCAN single point with band energies (18 atoms, 32 k-points, bands at 10 k-points, spin-polarised): 20 s on 4 vCPUs (Intel Xeon).", "r²SCAN+SOC single point with band energies, 2 runs (18 atoms, 32 k-points): 13 s (bands at 10 k-points) and 13 s (with a search for the band edges over many further k-points) on 16 vCPUs (AMD EPYC).", "Together these used 47 vCPU-minutes."]}}